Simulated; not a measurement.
{"formula": "Sr2Fe(CO3)F5", "space_group": "P2_1/c", "property": "electric field gradients and quadrupole couplings", "method": {"name": "r²SCAN+U (U = 2.5 eV on Fe)", "program": "dft", "known_error": "In our tests on 74 crystals, none a known magnet or with a U, 83 quadrupole couplings lay typically 10% from the measured ones, but small ones can be far off, and in four salts with nearly degenerate d orbitals Fe's Mössbauer splittings were mostly 1.6 to 3 times too large."}, "notes": ["The gradients are for atoms at rest. Vzz is the tensor's principal value of largest size. A coupling is the size of eQVzz/h, for the isotope's tabulated quadrupole moment Q (Stone, IAEA, INDC(NDS)-0833, 2021). A site's number counts its element's sites in the structure's order.", "The gradients are those of the magnetic state, whose order, uneven filling of the orbitals or slight distortion can give a site a gradient or an asymmetry that the structure's symmetry forbids. Where it makes a site's atoms differ, the largest is given. An NQR line leaves out the hyperfine field of that order, which would split it.", "The remaining notes are on the crystal's structure and ground state.", "In our tests on five chlorides and bromides, the gap in r²SCAN with a U was up to 1.5 eV too narrow. We have tested no fluoride, whose gap may be several eV too narrow.", "r²SCAN+U can choose the wrong magnetic order, or give one to a crystal that really has none."], "caution": "Some of these results are doubtful; see the notes after them.", "values": {"sites": {"Sr1": {"Vzz_1e21_V_per_m2": 3.49, "asymmetry": 0.88, "isotope": "87Sr", "quadrupole_coupling_size_MHz": 25.7, "highest_NQR_line_MHz": 4.01}, "Sr2": {"Vzz_1e21_V_per_m2": -1.96, "asymmetry": 0.9, "isotope": "87Sr", "quadrupole_coupling_size_MHz": 14.4, "highest_NQR_line_MHz": 2.24}, "Fe": {"Vzz_1e21_V_per_m2": 1.32, "asymmetry": 0.11}, "C": {"Vzz_1e21_V_per_m2": 3.03, "asymmetry": 0.18}, "O1": {"Vzz_1e21_V_per_m2": 12.1, "asymmetry": 0.93, "Vzz_axis": "towards a neighbouring C", "isotope": "17O", "quadrupole_coupling_size_MHz": 7.49, "highest_NQR_line_MHz": 2.0}, "O2": {"Vzz_1e21_V_per_m2": 12.0, "asymmetry": 0.51, "Vzz_axis": "towards a neighbouring C", "isotope": "17O", "quadrupole_coupling_size_MHz": 7.45, "highest_NQR_line_MHz": 2.14}, "O3": {"Vzz_1e21_V_per_m2": 12.1, "asymmetry": 1.0, "isotope": "17O", "quadrupole_coupling_size_MHz": 7.47, "highest_NQR_line_MHz": 1.98}, "F1": {"Vzz_1e21_V_per_m2": 3.63, "asymmetry": 0.16}, "F2": {"Vzz_1e21_V_per_m2": 5.57, "asymmetry": 0.44}, "F3": {"Vzz_1e21_V_per_m2": 5.39, "asymmetry": 0.51}, "F4": {"Vzz_1e21_V_per_m2": 4.91, "asymmetry": 0.38}, "F5": {"Vzz_1e21_V_per_m2": 5.75, "asymmetry": 0.35}}}, "structure": {"cell": {"a": 5.539, "b": 8.799, "c": 13.728, "beta": 105.53}, "sites": [["Sr", "4e", 0.1913, 0.1095, 0.4028], ["Sr", "4e", 0.1923, 0.6386, 0.4147], ["Fe", "4e", 0.3143, 0.629, 0.6735], ["C", "4e", 0.3129, 0.1247, 0.6351], ["O", "4e", 0.083, 0.1213, 0.5817], ["O", "4e", 0.3555, 0.1303, 0.7323], ["O", "4e", 0.4906, 0.1225, 0.5918], ["F", "4e", 0.0245, 0.1294, 0.9313], ["F", "4e", 0.1738, 0.7122, 0.2369], ["F", "4e", 0.1743, 0.0386, 0.2284], ["F", "4e", 0.3924, 0.7174, 0.0831], ["F", "4e", 0.4152, 0.0132, 0.0837]], "relaxed_in": "r²SCAN+U (U = 2.5 eV on Fe)", "starting_structure": "a calculated one from the Materials Project"}, "ground_state": {"method": "r²SCAN+U", "program": "dft", "energy_above_hull_meV_per_atom": 0, "magnetic_order": "antiferromagnetic"}, "notes_on_the_results": {"notes": ["By Löwdin's projections, O1's p orbital along the axis of Vzz holds 1.42 electrons, and the two across it 1.72 each on average; O2's p orbital along the axis of Vzz holds 1.44 electrons, and the two across it 1.73 each on average; O3's p orbital along the axis of Vzz holds 1.42 electrons, and the two across it 1.72 each on average. These counts move charge from anions to cations, so they compare only between sites with like neighbours, and to about 0.03 electron. In our tests such counts followed large changes of a gradient, but not always those of about 10%.", "Where the asymmetry is near 1, Vzz's sign and axis say little."]}, "run_times": {"this_property": ["r²SCAN+U single point with electric field gradients (48 atoms, 72 k-points, spin-polarised): 2.9 min on 16 vCPUs (AMD EPYC).", "r²SCAN+U single point (48 atoms, 72 k-points, spin-polarised): 4.8 min on 16 vCPUs (AMD EPYC).", "Together these used 2.1 vCPU-hours."]}}